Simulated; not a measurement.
{"formula": "Ca2BiSbO6", "space_group": "R3", "property": "refractive index and optical absorption", "method": {"name": "r²SCAN with spin–orbit coupling, by independent particles, with the shift that would give HSE06's gap without the coupling, and without excitons, local fields or phonons", "program": "dft", "known_error": "In our tests it missed 15 measured gaps of compounds of Tl, Pb or Bi by 0.4 eV on average, mostly too low, and eight refractive indices were 4% too high."}, "notes": ["Each transition is smeared by 0.1 eV, which limits how well an onset is placed.", "The remaining notes are on the crystal's structure and ground state.", "With spin–orbit coupling a gap in r²SCAN is usually too narrow, so it needn't be nearer the real one than the gap without."], "structure": {"cell": {"a": 5.733, "c": 14.983}, "sites": [["Ca", "3a", 0, 0, 0], ["Ca", "3a", 0, 0, 0.4904], ["Bi", "3a", 0, 0, 0.2196], ["Sb", "3a", 0, 0, 0.7064], ["O", "9b", 0.0155, 0.3912, 0.4386], ["O", "9b", 0.0721, 0.6899, 0.2853]], "relaxed_in": "r²SCAN", "starting_structure": "a calculated one from the Alexandria database"}, "values": {"refractive_index_at_long_wavelengths": 2.1, "electronic_permittivity": 4.42, "refractive_index_at_589_nm": 2.19, "refractive_index_at_589_nm_by_polarisation": {"across c": 2.2, "along c": 2.17}, "birefringence_at_long_wavelengths": 0.03, "birefringence_at_589_nm": 0.025, "abbe_number": 16, "onset_of_direct_absorption_at_1_per_μm_eV": 3.69, "onset_above_band_gap_eV": 0.35, "onset_of_direct_absorption_at_10_per_μm_eV": 3.79, "direct_absorption_at_589_nm_per_μm": 0, "efficiency_of_an_ideal_solar_cell_0.5_μm_thick_by_direct_absorption_percent": 0.5}, "ground_state": {"method": "r²SCAN", "program": "dft", "energy_above_hull_meV_per_atom": 43, "magnetic_order": "none"}, "notes_on_the_results": {"notes": ["Every transition is moved up by 0.71 eV, which without the coupling would make the least direct gap 3.94 eV, as in HSE06. The coupling narrows r²SCAN's least direct gap by 0.25 eV, to 2.99 eV, which the shift makes 3.69 eV. It narrows r²SCAN's band gap by 0.30 eV, and the same change turns the 3.64 eV in HSE06 into 3.34 eV.", "The polarisations' onsets lie close together: their spread, from where one reaches 1 per μm to where all do, is 0.01 eV.", "Up to 11 eV, the mean ε₂, smoothed, has peaks of 4.9 at 4.0 eV, 5.7 at 5.4 eV, 3.7 at 7.9 eV and 4.1 at 9.0 eV.", "Without the coupling, by the same functional and shift, absorption would reach 1 per μm at 3.94 eV, which is 0.30 eV above its band gap of 3.64 eV; the spread between polarisations would be 0.11 eV; the index at 589 nm would be 2.14; the Abbe number would be 20.4; a film's efficiency would be 0.0%.", "The remaining notes are on the crystal's structure and ground state.", "Without spin–orbit coupling, a wide gap in r²SCAN of an oxide of Bi is typically within about 10% of the measured edge of absorption."]}, "run_times": {"this_property": ["r²SCAN single point (10 atoms, 4×4×4 k-mesh): 7 s on 4 vCPUs (AMD EPYC).", "HSE06 single point (10 atoms, 4×4×4 k-mesh): 15 s on 16 vCPUs (AMD EPYC).", "r²SCAN+SOC single point with band energies (10 atoms, 4×4×4 k-mesh, with a search for the band edges over many further k-points): 18 s on 16 vCPUs (AMD EPYC).", "r²SCAN+SOC single point with independent-particle optics (10 atoms, 98 k-points, 6,272-point k-mesh for the optics, 82 empty bands): 11 min on 32 vCPUs (AMD EPYC).", "r²SCAN single point with independent-particle optics (10 atoms, 98 k-points, 6,272-point k-mesh for the optics, 41 empty bands): 3.6 min on 16 vCPUs (AMD EPYC).", "r²SCAN single point with independent-particle optics (10 atoms, 5×5×5 k-mesh, 41 empty bands): 11 min on 4 vCPUs (AMD EPYC).", "Together these used 7.7 vCPU-hours."]}}